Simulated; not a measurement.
{"reaction": "[MgI2]2 → 2 MgI2", "what": "Splitting the dimer of magnesium diiodide, in the gas", "about": "Each species is calculated as one uncharged molecule in vacuum, in its lowest form found, whatever its form in a real solid, liquid or vapour. Molecules are chosen to fill series, and some have never been made.", "series": ["Splitting the dimer of MI2, in the gas", "Splitting the dimer of MgZ2, in the gas"], "method": {"program": "The DFT code, in Gaussian basis sets, with all electrons and scalar relativity (X2C).", "structures": "Shapes, conformers and spins were searched with the learned potential OrbMol-v2. The lowest few of each spin were then relaxed in PBE0-D3(BJ), which also gave the harmonic vibrations. That used x2c-TZVPPall on C and H, and the energies' basis on other atoms.", "energies": "Single points on those structures, each with a search for lower electronic states, in x2c-TZVPPall (quadruple zeta from K on) with added diffuse functions, and with no counterpoise correction. Open shells are unrestricted, and so is a singlet where that lowers it. Each species has the spin that is lowest in ωB97M-V, which is the main method. ωB97M(2) is a double hybrid.", "CCSD(T)": "On restricted Hartree–Fock orbitals, in x2c-TZVPPall, plus MP2's change on going to x2c-QZVPPall with added diffuse functions. Hf to Hg instead have cc-pwCVTZ-PP and cc-pwCVQZ-PP, with core potentials. The valence is correlated, with any shells just under it, and the rest is frozen. It isn't extrapolated to a complete basis.", "thermal_terms": "An ideal gas at 1 bar, of rigid rotors with PBE0-D3(BJ)'s unscaled harmonic vibrations. The entropy of modes under about 100 cm⁻¹ is damped by Grimme's formula. Only one conformer counts, so entropies and free energies of floppy molecules are rough. All the methods share these terms, and the spin–orbit shift.", "charges_and_bond_orders": "Intrinsic charges and spin populations come from the DFT code's own form of intrinsic atomic orbitals, and bond orders are Wiberg–Mayer indices in similar orbitals.", "spin_orbit_coupling": "Its shift is that of self-consistent two-component PBE0, in a triple-zeta basis with spin–orbit core potentials on heavy atoms. A light degenerate radical has its first-order lowering instead, and a free F, Cl or Br atom has its hydride's shift plus that lowering (an atom's from the DFT code's built-in PBE atom)."}, "check_against_measurements": "This reaction counts as unchecked, as the check had too few cases like it. On 20 measured enthalpies of splitting dimers (halides of Li, Na, K, Al, Ga, In, Sn and Fe, and Al2Me6), ωB97M-V is off by a mean of 5 kJ/mol (3.1%), and passes the marks that were set beforehand.", "check_of_the_search": "Of 139 random reactions that were searched again, with 2.5 times the effort and other random starts, 0 of 263 species and 2 of 32 saddles came out over 4 kJ/mol lower. The largest fall in a barrier was 41 kJ/mol (13%). The reaction enthalpies moved by a mean of 0.1 kJ/mol (0.04%). That leaves out 1 whose repeat hadn't ended.", "products_less_reactants": {"enthalpy_at_298_K_kJ_per_mol": {"ωB97M-V": 137.5, "PBE0-D3(BJ)": 146.3, "r²SCAN-D4": 140.3, "ωB97M(2)": 137.6, "CCSD(T)": 141.5}, "agreement": "The 5 values agree on its sign. They span 9 kJ/mol, or 6% of ωB97M-V's.", "its_parts_kJ_per_mol": {"ωB97M-V electronic energy": 140.7, "spin–orbit shift": -0.7, "PBE0-D3(BJ) zero-point energy": -1.9, "heating to 298 K": -0.6}, "PBE0-D3(BJ)_entropy_at_298_K_J_per_mol_K": 144, "ωB97M-V_Gibbs_energy_at_1_bar_kJ_per_mol": {"298 K": 95, "500 K": 63, "700 K": 32}, "D3(BJ)_dispersion's_part_of_PBE0's_value_kJ_per_mol": 18.2}, "ceilings_on_the_rate": {"method": "A rough ceiling, as no path was searched: the equilibrium constant, times the rate at which the two products would rejoin if every collision of hard spheres 5 Å across did so, and at most kT/h. A barrier to rejoining, a change of spin or the need to line up makes the real rate lower, perhaps by powers of ten. It's the forward rate alone, in the high-pressure limit, so a small molecule at a reactor's pressure can be far slower, and a surface far faster. The rates aren't checked against measurements, and an error of 10 kJ/mol changes one 8-fold at 300 °C. The methods share their entropies, whose error can be tenfold too, and isn't in the spread.", "200 °C": {"log10_of_the_rate_per_s": {"ωB97M-V": 1.8, "PBE0-D3(BJ)": 0.8, "r²SCAN-D4": 1.5, "ωB97M(2)": 1.7, "CCSD(T)": 1.3}, "spread_across_methods_in_powers_of_ten": 1.0, "in_ωB97M-V": {"set_by": "the products' parting", "ΔH_kJ_per_mol": 136, "log10_of_the_prefactor_of_exp(−ΔH/RT)_per_s": 16.8}}, "300 °C": {"log10_of_the_rate_per_s": {"ωB97M-V": 4.4, "PBE0-D3(BJ)": 3.6, "r²SCAN-D4": 4.2, "ωB97M(2)": 4.4, "CCSD(T)": 4.1}, "spread_across_methods_in_powers_of_ten": 0.8, "in_ωB97M-V": {"set_by": "the products' parting", "ΔH_kJ_per_mol": 135, "log10_of_the_prefactor_of_exp(−ΔH/RT)_per_s": 16.8}}, "400 °C": {"log10_of_the_rate_per_s": {"ωB97M-V": 6.3, "PBE0-D3(BJ)": 5.6, "r²SCAN-D4": 6.1, "ωB97M(2)": 6.3, "CCSD(T)": 6.0}, "spread_across_methods_in_powers_of_ten": 0.7, "in_ωB97M-V": {"set_by": "the products' parting", "ΔH_kJ_per_mol": 134, "log10_of_the_prefactor_of_exp(−ΔH/RT)_per_s": 16.7}}}, "species": [{"species": "[MgI2]2", "name": "magnesium diiodide dimer", "formula": "I4Mg2", "spin": "singlet", "starts_relaxed": {"by the learned potential": 56, "by DFT, until clearly higher": 4}, "in_PBE0-D3(BJ)": {"bonds_to_the_centre": [{"ligand": "I", "count": 2, "distances_Å": {"Mg–I": 2.54}, "bond_order": 0.47, "relaxed_force_constant_N_per_m": 137, "ligand's_intrinsic_charge_e": -0.72}, {"ligand": "I", "count": 2, "binds": "bridging", "distances_Å": {"Mg–I": [2.723, 2.723]}, "sum_of_those_bonds'_orders": 0.54, "ligand's_intrinsic_charge_e": -0.68}], "angles_degrees": {"I–Mg–I": [100, 130]}, "distance_between_the_centres_Å": 3.519, "bond_order_between_the_centres": 0.0, "centre's_charge_e": {"intrinsic": 1.4, "Bader": 1.62}, "dipole_moment_D": 0.01, "highest_filled_level_eV": -7.48, "orbital_gap_eV": 5.71, "zero_point_energy_kJ_per_mol": 11.1, "entropy_at_298_K_J_per_mol_K": 469, "strongest_harmonic_infrared_bands_[cm⁻¹,km/mol]": [[105, 26], [284, 94], [379, 276]], "atoms_Å": "Mg 0.000 0.000 0.000; I -0.955 0.842 -2.198; I 0.334 1.282 2.379; Mg 1.329 -1.165 3.043; I 2.292 -2.005 5.238; I 0.990 -2.447 0.664"}}, {"species": "MgI2", "name": "magnesium diiodide", "formula": "I2Mg", "spin": "singlet", "starts_relaxed": {"by the learned potential": 8, "by DFT, until clearly higher": 3}, "in_PBE0-D3(BJ)": {"bonds_to_the_centre": [{"ligand": "I", "count": 2, "distances_Å": {"Mg–I": 2.528}, "bond_order": 0.49, "relaxed_force_constant_N_per_m": 143, "ligand's_intrinsic_charge_e": -0.71}], "angles_degrees": {"I–Mg–I": [180]}, "centre's_charge_e": {"intrinsic": 1.43, "Bader": 1.6}, "dipole_moment_D": 0.0, "highest_filled_level_eV": -7.78, "orbital_gap_eV": 5.86, "zero_point_energy_kJ_per_mol": 4.6, "entropy_at_298_K_J_per_mol_K": 306, "strongest_harmonic_infrared_bands_[cm⁻¹,km/mol]": [[462, 135]], "atoms_Å": "Mg 0.000 0.000 0.000; I 2.365 -0.214 0.868; I -2.365 0.214 -0.868"}}], "notes_on_the_results": {"remarks": ["The dimer is bridged by 2 I."]}, "run_times": ["search over shapes, conformers and spins, with the learned potential OrbMol-v2, 2 runs (3 to 6 atoms): 9 to 64 s each on 4 vCPUs (AMD EPYC).", "PBE0-D3(BJ) relaxations and vibrations, in the DFT code (6 atoms): 751 s on 8 vCPUs (AMD EPYC).", "single points in four functionals, with PBE0's charges and bond orders, in the DFT code (6 atoms): 134 s on 8 vCPUs (AMD EPYC).", "PBE0-D3(BJ) relaxations and vibrations, in the DFT code (3 atoms): 166 s on 4 vCPUs (AMD EPYC).", "single points in four functionals, with PBE0's charges and bond orders, in the DFT code (3 atoms): 46 s on 4 vCPUs (AMD EPYC).", "PBE0 single points without and with spin–orbit coupling, in the DFT code, 2 runs (3 to 6 atoms): 6 to 22 s each on 4 vCPUs (AMD EPYC).", "CCSD(T) in a triple-zeta basis, and MP2 in a quadruple-zeta one, in the DFT code (6 atoms): 158 s on 16 vCPUs (AMD EPYC).", "CCSD(T) in a triple-zeta basis, and MP2 in a quadruple-zeta one, in the DFT code (3 atoms): 9 s on 8 vCPUs (AMD EPYC)."]}